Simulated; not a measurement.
{"step": "MoO2(NH3)Cl* → MoO2Cl* + NH3*", "face": "β-Mo₂N(001)", "about": "Part of a network of reactions for the thermal atomic layer deposition of Mo2N on itself. The slab was cut from the crystal at rev-vdW-DF2's lattice (a = 4.244, c = 7.987 Å), and is 10.3 Å thick, with its lowest 67% of atoms held and Mo and N outermost. In rev-vdW-DF2 it had the lowest surface energy of 12 endings with the film's own formula, of 8 low-index faces that aren't polar, each in its smallest cell. In rev-vdW-DF2's tests of this slab with Cl, CO and an adatom, a finer k-mesh than the energies' moved an energy of adsorption by up to 0.03 eV (1.3%), a wider cell (where the site was the same) by 0.01 eV (0.4%), and more held layers by 0.01 eV (0.6%), where the percentages are of those energies' mean size. In rev-vdW-DF2 3.5% of the bulk crystal's phonon modes are imaginary, down to 125i cm⁻¹, so it may distort, though this slab didn't. By that functional's static energies this ending would take up more N wherever the film is stable, so a lone fragment here binds to a face that would probably be partly covered. Vibrations are taken on a rigid slab, so by the reduced mass the stretch of a bond to one of its N, other than H's, can be a quarter or more too low. The film is taken to be this form of the crystal, though it may grow in another, or be amorphous.", "method": "Plane-wave PAW DFT in our DFT code. rev-vdW-DF2 made the structures and vibrations, from starts that learned potentials proposed, and r²SCAN+rVV10, optB88-vdW and RPBE are single points on those structures. optB88-vdW is close kin to rev-vdW-DF2, so their agreement shows little, and RPBE has no dispersion, so it binds large fragments too weakly. A star marks what is adsorbed. Each fragment is alone in its cell on a clean face, where a film that grows is crowded and rough. Energies are electronic, with no zero-point energy unless they say so. The slab is Mo72N36, with its lowest 72 atoms held, in a cell of 1.08 nm² by 27.5 Å, with a dipole correction. Its k-mesh is 2×2 shifted for structures and 3×3 shifted for energies, which are extrapolated from a Gaussian smearing of 0.2 eV. Each energy had a search for lower electronic states. rev-vdW-DF2's also tested for a magnet, and the other methods have spin only where it found one. Wavenumbers are with the slab held still, so by the reduced mass the stretch of a bond to one of its atoms is too low, by up to about half where that atom is much the lighter. Reactants and products are each at their lowest found, and apart, from runs that aren't among those timed here. Atoms count as bonded within 1.22 times the sum of their covalent radii plus 0.1 Å, and hollows of different stacking aren't told apart.", "search": "The learned potential PET-MAD began 18 scans and 40 guesses with the bonds half made, and refined the lowest, which it also tried at 24 other places. Another learned potential climbed from 32 copies of the lowest tops. DFT tried 3 of the lowest paths, and a lower one may exist. Moves between sites and conformers are taken to be faster than the step. One calculator jumped between all these structures, which is the likely cause of any warning on its trajectory's energy.", "known_errors": ["Against 15 barriers of small molecules on Ru, Rh, Ir and NiAl, derived from measurements (three are those of functionals that match molecular beams, one of them RPBE), the mean absolute error was 0.41 eV (46% of the mean size) in rev-vdW-DF2, 0.50 (55%) in r²SCAN+rVV10, 0.35 (39%) in optB88-vdW and 0.16 (18%) in RPBE. On average rev-vdW-DF2 put the 7 from the gas 0.56 eV (77%) too low, the 5 splittings on the surface 0.29 eV (31%) too low and the 3 recombinations 0.28 eV (22%) too high. In rev-vdW-DF2, 29 differences between them of over 0.2 eV (0.87 on average) were 58% off, and 86% had the right sign. So rev-vdW-DF2 missed our pass mark (0.2 eV and 25%, with differences under 50% off and 85% right in sign). RPBE met it. Trends between faces are barely tested. No measured case had a halogen, a precursor or a large ligand, or was on Mo or a silicide.", "In all 26 whole reactions that were checked against tabulated enthalpies (of metal halides, carbonyls and RuO₄), all four methods put the way from the gaseous precursor to the film too far uphill, by a mean 1.6 to 1.9 eV a molecule (47% to 57% of the mean size). Their spread doesn't show this error, and how it's shared among the steps is unknown.", "A random 162 steps were searched again on PET-MAD alone, about three times as hard and from another seed. In rev-vdW-DF2 its top was over 0.1 eV lower (about 14% of a typical barrier) in 24, and that much higher in 11. Only 10 of the lower ones were converged saddles that lead to the products, and those were at most 0.5 eV lower.", "As a test of the program alone, VASP made r²SCAN+rVV10 single points on the same structures for 1099 steps of smaller fragments without spin. Its barriers differed from our DFT code's by a mean 0.004 eV (0.6% of their mean size), and by at most 0.03."], "outcome": "The top is a saddle that was converged on DFT's forces, with a negative curvature along its mode. DFT relaxations from its two sides gave the structures before and after it. Those could stop at 0.05 eV/Å, so either may be a shelf and no true minimum. It's the highest point of a path of several stages, not all of which DFT followed.", "top_above_the_reactants_eV": {"rev-vdW-DF2": 0.14, "r²SCAN+rVV10": 0.12, "optB88-vdW": 0.16, "RPBE": 0.25, "range": "0.13 eV, 78% of their mean size (0.04 eV without RPBE)"}, "reaction_energy_eV": {"rev-vdW-DF2": -0.07, "r²SCAN+rVV10": -0.03, "optB88-vdW": -0.06, "RPBE": -0.02, "range": "0.05 eV, of values near zero (0.04 eV without RPBE)", "signs": "too near zero to tell"}, "rates": {"about": "By transition-state theory, at kT/h over the highest in free energy of the top and the two sides, with no tunnelling, diffusion or count of equivalent paths. Where two fragments meet, a constant is per site, and is to be multiplied by both coverages. The adsorbate's atoms vibrate harmonically on a rigid slab, with imaginary modes and those under 50 cm⁻¹ raised to that, which understates the entropy of what is loosely bound.", "°C": [200, 300, 400], "forward": {"rev-vdW-DF2_zero_point_change_to_the_top_eV": -0.04, "rev-vdW-DF2_prefactor_over_the_top_at_300_°C_per_s": "1.9e+12", "log10_rate_constant_per_s": {"rev-vdW-DF2": [11.1, 11.3, 11.5], "r²SCAN+rVV10": [11.4, 11.5, 11.7], "optB88-vdW": [10.9, 11.2, 11.4], "RPBE": [10.0, 10.4, 10.7], "range": [1.4, 1.1, 1.0], "range_without_RPBE": [0.5, 0.3, 0.3]}}, "backward": {"rev-vdW-DF2_zero_point_change_to_the_top_eV": -0.03, "rev-vdW-DF2_prefactor_over_the_top_at_300_°C_per_s": "7.5e+11", "log10_rate_constant_per_s": {"rev-vdW-DF2": [10.0, 10.3, 10.6], "r²SCAN+rVV10": [10.6, 10.8, 11.0], "optB88-vdW": [9.9, 10.3, 10.5], "RPBE": [9.4, 9.8, 10.1], "range": [1.2, 1.0, 0.9], "range_without_RPBE": [0.7, 0.5, 0.5]}}}, "in_rev-vdW-DF2": {"apart": {"MoO2(NH3)Cl*": "Mo to 4 Mo; Cl to 1 Mo; O to 1 Mo (×2)", "MoO2Cl*": "Mo to 4 Mo; Cl to 1 Mo; O to 1 Mo (×2)", "NH3*": "N to 1 Mo"}, "along_the_path": {"before": {"eV_against_the_top_on_the_structures_mesh": -0.11, "parting_Mo1–N3_Å": 2.3, "bonded": "Mo to 4 Mo; Cl to 1 Mo; O to 1 Mo (×2)"}, "top": {"eV_against_the_top_on_the_structures_mesh": 0.0, "parting_Mo1–N3_Å": 2.45, "bonded": "Mo to 4 Mo; Cl to 1 Mo; N to 1 Mo; O to 1 Mo (×2)"}, "after": {"eV_against_the_top_on_the_structures_mesh": -0.05, "parting_Mo1–N3_Å": 2.9, "bonded": "Mo to 4 Mo; Cl to 1 Mo; N to 1 Mo; O to 1 Mo (×2)"}}, "at_the_top": {"bonds_to_the_slab_Å": {"Mo1–Mo(s)": [2.73, 2.75, 2.88, 2.96], "Cl2–Mo(s)": [2.52], "N3–Mo(s)": [2.6], "O7–Mo(s)": [2.01], "O8–Mo(s)": [2.0]}, "own_bonds_Å": {"Mo1–Cl2": 2.48, "Mo1–N3": 2.45, "N3–H4": 1.05, "N3–H5": 1.03, "N3–H6": 1.03, "Mo1–O7": 1.85, "Mo1–O8": 1.82}, "bader_charge_e": -1.12, "bader_charges_e": {"Mo1": 1.4, "Cl2": -0.61, "N3": -1.1, "H4": 0.34, "H5": 0.39, "H6": 0.39, "O7": -0.99, "O8": -0.94}, "work_function_eV": {"clean": 4.15, "with_it": 3.89}, "d_band_centre_of_the_bonded_atoms_when_clean_eV": -0.3, "largest_move_of_a_slab_atom_Å": 0.13, "wavenumbers_cm-1": "67i 88 106 122 155 187 189 204 235 260 289 319 411 448 541 571 679 707 1207 1539 1566 2963 3336 3427", "structure_Å": "Mo1 0.00 0.00 1.70; Cl2 -1.51 1.88 2.30; N3 1.66 1.68 2.33; H4 2.34 2.30 1.83; H5 2.24 1.06 2.90; H6 1.12 2.31 2.94; O7 1.46 -1.13 1.84; O8 -1.36 -1.22 1.75; Mo(s) 1.51 1.62 -0.27; Mo(s) -1.44 -1.29 -0.25; Mo(s) 1.54 -1.27 -0.16; Mo(s) -1.37 1.66 -0.20"}}, "doubts": ["Some of these results are doubtful; see the notes after them."], "notes_on_the_results": {"doubts": ["NH3* had the program's warning on its electronic state: density in vacuum."]}, "run_times": ["a search for a fragment's poses with the learned potential PET-MAD (116 atoms): 1,616 s on 16 vCPUs (Intel Xeon).", "a search for a step's saddles with the learned potential PET-MAD (116 atoms): 2,539 s on 16 vCPUs (Intel Xeon).", "rev-vdW-DF2 search for a saddle and its ends in our DFT code, with the learned potential PET-MAD choosing the steps, 2 runs (116 atoms): 610 to 4,510 s each on 16 vCPUs (AMD EPYC, Intel Xeon).", "rev-vdW-DF2 relaxation of a slab in our DFT code (108 atoms): 56 s on 16 vCPUs (AMD EPYC).", "rev-vdW-DF2 single point on a slab in our DFT code, with a search for lower electronic states, 3 runs (108 to 116 atoms): 31 to 1,766 s each on 16 vCPUs (AMD EPYC, Intel Xeon).", "r²SCAN+rVV10 single point on a slab in our DFT code, with a search for lower electronic states, 2 runs (108 to 116 atoms): 166 to 227 s each on 16 vCPUs (AMD EPYC).", "optB88-vdW single point on a slab in our DFT code, with a search for lower electronic states, 2 runs (108 to 116 atoms): 76 to 95 s each on 16 vCPUs (AMD EPYC, Intel Xeon).", "RPBE single point on a slab in our DFT code, with a search for lower electronic states, 2 runs (108 to 116 atoms): 64 to 122 s each on 16 vCPUs (AMD EPYC, Intel Xeon).", "searches for saddles and their ends with a learned potential, and not DFT (116 atoms): 24 s on one shared H100.", "rev-vdW-DF2 force constants of an adsorbate by finite differences in our DFT code, 2 runs (116 atoms): 553 to 1,061 s each on 16 vCPUs (AMD EPYC, Intel Xeon)."]}